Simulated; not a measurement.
{"formula": "BaMg2Sb2", "space_group": "P-3m1", "property": "surface energy and band edges", "of": {"face": "(1 0 -1 1)", "termination": "Mg, with Sb at 0.83 Å beneath it as cut"}, "method": {"name": "r²SCAN+rVV10 on a slab, with HSE06 for the band edges that are marked so", "program": "dft", "known_error": "In our tests on ten faces, ionisation energies were on average 0.4 eV off in HSE06 and 0.8 in r²SCAN, and up to 1.1 and 1.7 too low (MgO), and seven faces' affinities 0.3 and 0.4 eV off on average, and up to 0.9 and 1.2; the surface energy is untested."}, "notes": ["The cut breaks 4.6 Ba–Sb (3.52 Å) and 4.6 Mg–Sb (2.89 Å) bonds per nm², besides 9.2 Ba–Mg (4.12 Å) and 2.3 Mg–Mg (3.41 Å) contacts, for the two new faces together.", "The slab is bare and stoichiometric. A learned potential (PET-OMat) chose its cut and starting positions, from which r²SCAN+rVV10 relaxed it, with its middle held. A reconstruction may have been missed.", "The remaining notes are on the crystal's structure and ground state.", "Without spin–orbit coupling, a narrow gap in r²SCAN+rVV10 of a compound of Sb, Te, Hg or Tl can be too wide as well as too narrow.", "With spin–orbit coupling a gap in r²SCAN+rVV10 is usually too narrow, so it needn't be nearer the real one than the gap without."], "caution": "The crystal's structure or ground state is in some doubt; see the notes after the results.", "values": {"surface_energy_J_per_m2": 0.5, "ionisation_energy_eV": 3.86, "electron_affinity_eV": 2.7, "ionisation_energy_hse06_eV": 3.94, "electron_affinity_hse06_eV": 2.58, "gap_at_face_eV": 1.16, "tensile_surface_stress_averaged_over_directions_N_per_m": 0.2, "outer_atoms_move_out_from_slab_middle_A": {"Mg": -0.48}}, "structure": {"cell": {"a": 4.773, "c": 8.145}, "sites": [["Ba", "1a", 0, 0, 0], ["Mg", "2d", "1/3", "2/3", 0.3764], ["Sb", "2d", "1/3", "2/3", 0.7316]], "relaxed_in": "r²SCAN+rVV10", "starting_structure": "a measured one from the Crystallography Open Database", "slab": {"atoms": 30, "thickness_A": 22.1, "surface_cell": {"a": 4.77, "b": 9.44, "gamma": 75.4}}}, "ground_state": {"method": "r²SCAN+rVV10", "program": "dft", "energy_above_hull_meV_per_atom": 0, "magnetic_order": "none"}, "notes_on_the_results": {"notes": ["The values leave out spin–orbit coupling, which takes the crystal's gap from 1.16 to 0.95 eV, and can move both band edges.", "The remaining notes are on the crystal's structure and ground state.", "Learned potentials relaxed some other structures of this formula and put them higher, and DFT didn't calculate them, so one may still be lower."]}, "run_times": {"this_property": ["The learned potential PET-OMat, first guess at the structure, which DFT may not use (5 atoms): 15 s on 4 vCPUs (AMD EPYC).", "The learned potential PET-OMat, screening and relaxations of candidate slabs, 3 runs (at most 128 atoms): from 27 s (1 face) to 92 s (12 faces) on 16 vCPUs, summing to 2.5 min.", "r²SCAN+rVV10 relaxation in a fixed cell, 7 runs (cell with vacuum): from 8 s (15 atoms, 16 k-points, 2 steps) to 51 s (60 atoms, 4 k-points, 5 steps) on 16 vCPUs (AMD EPYC), summing to 3.4 min.", "r²SCAN+rVV10 relaxation in a fixed cell (10 atoms, 16 k-points, cell with vacuum, 4 steps): 14 s on 4 vCPUs (AMD EPYC).", "r²SCAN+rVV10 single point, 8 runs: from 7 s (10 atoms, 120 k-points) to 39 s (60 atoms, 9 k-points, cell with vacuum) on 16 vCPUs (AMD EPYC), summing to 2.7 min.", "r²SCAN+rVV10 single point, 8 runs: from 5 s (5 atoms, 75 k-points) to 18 s (20 atoms, 8 k-points, cell with vacuum) on 4 vCPUs (AMD EPYC), summing to 85 s.", "r²SCAN+rVV10 single point with band energies, 4 runs (cell with vacuum): from 9 s (15 atoms, 25 k-points, bands at 12 k-points) to 81 s (60 atoms, 9 k-points, bands at 14 k-points) on 16 vCPUs (AMD EPYC), summing to 3.0 min.", "r²SCAN+rVV10 single point with band energies, 2 runs (5 atoms, bands at 1 k-point): 6 s (75 k-points) and 8 s (144 k-points) on 4 vCPUs (AMD EPYC).", "HSE06 single point with band energies (5 atoms, 144 k-points, bands at 2 k-points): 19 s on 16 vCPUs (AMD EPYC).", "HSE06 single point, 4 runs (cell with vacuum): from 26 s (10 atoms, 9 k-points) to 32 min (40 atoms, 4 k-points) on 16 vCPUs (AMD EPYC), summing to 47 min.", "Together these used 16 vCPU-hours.", "These runs were for 4 cuts of its faces together."]}}